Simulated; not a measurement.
{"material": "amorphous SiO₂/largely crystalline HfO₂ with an oxide layer of 75% Pr and 25% Ba", "family": "dipole layers between amorphous silica and largely crystalline hafnia", "design": {"dopant": "Ba", "codopant": "Pr", "share": 75}, "added_cations_1e14_per_cm2": {"Ba": 1.81, "Pr": 5.44}, "method": "Learned potentials made this structure. NEP89 quenched the two films, and PET-MAD relaxed them, and then, with every mass set to 25 u, melted the middle of the stack at 5000 K, held it at 3200 K for 4.5 ps, cooled it to 1400 K in 9 ps and then to 100 K, and relaxed it. r²SCAN in our DFT code at 500 eV (PAW, Γ point, dipole correction) then relaxed it for up to 12 steps, towards 0.12 eV/Å. Atoms tagged 0 stayed where the potentials put them, and those tagged 2 moved as one body. The undoped stacks' and crystalline oxides' values were calculated beforehand in our DFT code, with the same PAW files. A threshold shift is the vacuum step of a blank, which is the same stack with a layer of HfO₂, less this stack's. The learned potential is poor for open 4f shells, so it melted La in place of Pr, and only the DFT relaxation tells the two apart. There Pr is trivalent, with its 4f electrons held in the core, so their levels are left out of the gap.", "check_against_measurements": "This method missed its check: for six elements, differences between mean shifts were 0.32 V off, where 0.25 was allowed and predicting no change gives 0.44. That supports a large change's direction, and not its size. The other quantities are unchecked. No measured shift was compared for Ba. No measured shift was compared for Pr.", "limits": "There is no silicon channel, gate metal or fixed charge, and the layer was put at the interface by hand. The potentials have no explicit long-range electrostatics. PET-MAD's energies favour large dipoles more than r²SCAN's do, so it probably exaggerates differences between layers. The slab's free faces can set its gap. The melt's height is fixed by an assumed volume for each oxide, which the added thickness mostly repeats.", "note": "This is one small glass. Its step scatters from glass to glass by 0.6 to 1.2 V, depending on the layer, so only the mean of many is a prediction. A state's shares are as our DFT code divides it among the atoms, and another division would give other shares.", "caution": "Some of these results are doubtful; see the notes after them.", "zero_of_the_shifts": "The blank only adds HfO₂ to HfO₂, which should shift nothing, yet its vacuum step lies 0.26 ± 0.05 V from that of the stack with no layer, for an unknown cause. So the zero of these shifts is unsure by about that much, and those from the blank were mostly more negative than the measured ones.", "threshold_shift_of_all_cells_V": {"mean": -0.905, "standard_error": 0.081, "cells": 128, "mean_from_the_stack_with_no_layer": -0.641}, "r2SCAN": {"vacuum_step_hafnia_less_silica_eV": 1.546, "slab_gap_eV": 2.881, "highest_filled_state_shares": {"Si": 0.0, "O": 0.96, "Hf": 0.04, "Pr": 0.0, "Ba": 0.0}, "lowest_empty_state_shares": {"Si": 0.22, "O": 0.71, "Hf": 0.0, "Pr": 0.01, "Ba": 0.06}, "threshold_shift_V": -3.688, "largest_force_left_eV_per_angstrom": 0.051, "dopants": {"Ba": {"effective_coordination_number": 4.15, "oxygen_bond_angstrom": 2.603, "share_of_its_oxygens_on_Si": 0.73, "share_of_its_oxygens_on_Hf": 0.45}, "Pr": {"effective_coordination_number": 5.55, "oxygen_bond_angstrom": 2.418, "share_of_its_oxygens_on_Si": 0.4, "share_of_its_oxygens_on_Hf": 0.56}}, "Si_O_Si_bridges": 43, "oxygens_on_one_Si": 10, "O_O_bonds": 0}, "structure_from_the_learned_potentials": {"cell_angstrom": [10.5, 10.5, 30.0], "elements": "Si Si O O O Si O Si Si O O Si O O Si O O O O O O Si O O Si Si Si Si O O O Si O O O O Si O Si O O O O O Si O O O Si O O Si O Si O O Si O O O Si O Si O O O O O Si O Si O Hf O Hf O O O O O O O O O Hf Hf Hf Hf O O O O O O O Hf Hf Hf O O O O O Hf Hf O O O O Hf O Hf O O O Hf O Hf Hf O Hf O O Hf O O O O Hf Hf Hf O Hf O O O O O Hf O Hf O O O O O Pr Pr Ba O O Pr O O Pr O Pr O O O Pr O Ba", "tags": "1101001110111000010010110100001001100010000000110111110001011111001110111111111111212121212221121122212222212222121221221212122121211121211112221111111111111111111", "positions_angstrom": [[0.737, 6.029, 11.056], [5.704, 7.485, 9.735], [6.332, 1.3, 5.391], [3.353, 4.231, 12.455], [5.314, 8.679, 8.598], [4.929, 1.329, 6.245], [4.675, 2.098, 11.538], [8.745, 4.375, 10.612], [8.039, 10.493, 10.148], [9.841, 3.925, 7.118], [7.589, 4.559, 11.725], [2.23, 2.349, 14.806], [0.748, 7.59, 11.405], [1.359, 10.039, 5.638], [8.41, 9.022, 7.585], [3.289, 8.158, 5.818], [5.456, 6.79, 6.614], [9.781, 5.611, 10.422], [3.045, 9.826, 7.831], [9.927, 9.384, 7.156], [4.435, 6.563, 10.191], [8.284, 3.799, 7.58], [0.703, 1.057, 11.264], [0.921, 5.24, 12.471], [10.483, 0.13, 6.283], [8.175, 3.389, 15.78], [7.74, 1.018, 6.165], [6.879, 6.454, 7.309], [4.402, 2.863, 6.325], [0.426, 1.409, 7.153], [9.202, 1.022, 9.686], [3.821, 6.833, 6.597], [3.861, 0.31, 5.554], [7.475, 1.91, 12.473], [5.739, 3.682, 13.39], [8.003, 7.577, 6.98], [0.567, 2.962, 7.544], [3.082, 6.84, 8.075], [10.363, 2.035, 10.339], [7.867, 2.301, 7.152], [8.279, 9.181, 9.177], [9.19, 0.723, 5.412], [6.716, 6.516, 8.928], [3.444, 5.372, 5.971], [4.472, 10.071, 8.604], [1.948, 3.514, 6.97], [1.77, 3.866, 14.508], [4.088, 10.495, 10.126], [2.856, 9.693, 6.2], [7.117, 8.44, 13.683], [9.626, 3.146, 11.246], [3.352, 5.777, 9.271], [6.553, 0.635, 10.058], [7.274, 3.431, 12.896], [8.104, 3.951, 9.172], [0.556, 2.949, 9.162], [3.469, 4.04, 6.92], [8.185, 9.857, 11.657], [7.447, 10.14, 6.947], [7.704, 7.914, 18.844], [4.371, 3.036, 12.833], [5.603, 10.186, 12.323], [2.243, 4.969, 13.421], [2.618, 6.33, 14.132], [3.98, 4.497, 8.425], [5.157, 0.792, 7.778], [1.96, 5.57, 10.045], [9.698, 9.625, 14.566], [5.278, 0.68, 11.099], [7.414, 4.981, 6.884], [6.811, 9.061, 12.292], [6.363, 8.076, 11.061], [4.204, 2.015, 20.353], [9.034, 5.227, 20.938], [6.261, 9.368, 19.293], [2.487, 1.078, 19.283], [8.078, 10.345, 19.68], [7.918, 5.194, 18.739], [9.445, 2.574, 20.899], [4.393, 8.152, 18.944], [4.453, 2.943, 18.68], [2.488, 5.645, 20.126], [2.406, 9.581, 24.6], [7.413, 2.479, 18.633], [2.404, 2.897, 23.075], [6.048, 5.344, 17.678], [5.903, 8.146, 23.08], [7.611, 6.632, 20.407], [4.154, 6.743, 22.594], [4.081, 5.281, 17.423], [9.405, 9.577, 24.605], [7.653, 9.265, 22.788], [2.403, 1.521, 24.547], [0.296, 4.537, 19.086], [9.472, 3.978, 16.485], [4.156, 0.232, 24.172], [9.625, 8.967, 19.357], [8.447, 0.986, 17.928], [2.404, 6.771, 24.55], [0.654, 9.264, 22.785], [0.657, 6.744, 22.594], [1.828, 8.694, 15.186], [0.654, 4.014, 22.782], [5.904, 2.898, 23.075], [7.655, 0.23, 24.173], [2.402, 4.33, 24.601], [7.652, 6.745, 22.594], [9.435, 9.652, 17.424], [4.153, 1.494, 22.591], [7.654, 5.481, 24.174], [0.656, 1.493, 22.589], [9.404, 2.897, 23.074], [6.028, 6.972, 16.651], [5.905, 4.326, 24.604], [5.998, 2.917, 20.967], [4.154, 5.481, 24.176], [7.655, 1.493, 22.59], [7.836, 3.543, 20.217], [0.655, 5.48, 24.173], [9.405, 6.768, 24.548], [0.683, 1.555, 20.309], [4.154, 4.015, 22.787], [10.487, 7.137, 18.893], [9.404, 8.147, 23.079], [6.036, 8.027, 20.964], [4.157, 9.267, 22.784], [9.404, 1.517, 24.543], [10.296, 1.551, 18.465], [2.405, 8.147, 23.078], [2.826, 9.58, 19.512], [0.655, 0.232, 24.171], [9.317, 7.836, 21.006], [4.1, 6.755, 20.442], [5.758, 5.668, 19.858], [5.904, 9.575, 24.609], [2.201, 9.053, 17.771], [9.405, 4.328, 24.602], [4.745, 0.096, 19.915], [10.04, 5.662, 17.407], [8.287, 3.689, 14.158], [0.419, 5.969, 20.487], [5.905, 1.515, 24.542], [7.655, 4.015, 22.785], [5.901, 6.766, 24.55], [0.669, 10.021, 20.132], [9.397, 6.903, 15.95], [2.36, 3.926, 18.142], [7.717, 8.462, 15.977], [1.223, 9.476, 9.959], [6.746, 3.97, 16.317], [2.594, 8.178, 20.951], [3.24, 7.242, 16.438], [8.218, 1.73, 15.925], [6.604, 10.215, 17.464], [0.957, 10.415, 16.379], [2.335, 2.793, 20.948], [9.458, 1.016, 13.436], [1.082, 1.335, 14.358], [3.698, 2.141, 14.026], [1.411, 5.762, 16.842], [0.335, 7.572, 14.113], [2.536, 2.078, 16.362], [5.209, 1.775, 16.592]]}, "structure_after_r2SCAN": {"cell_angstrom": [10.5, 10.5, 30.0], "elements": "Si Si O O O Si O Si Si O O Si O O Si O O O O O O Si O O Si Si Si Si O O O Si O O O O Si O Si O O O O O Si O O O Si O O Si O Si O O Si O O O Si O Si O O O O O Si O Si O Hf O Hf O O O O O O O O O Hf Hf Hf Hf O O O O O O O Hf Hf Hf O O O O O Hf Hf O O O O Hf O Hf O O O Hf O Hf Hf O Hf O O Hf O O O O Hf Hf Hf O Hf O O O O O Hf O Hf O O O O O Pr Pr Ba O O Pr O O Pr O Pr O O O Pr O Ba", "tags": "1101001110111000010010110100001001100010000000110111110001011111001110111111111111212121212221121122212222212222121221221212122121211121211112221111111111111111111", "positions_angstrom": [[0.746, 6.015, 11.084], [5.714, 7.492, 9.748], [6.332, 1.3, 5.391], [3.466, 4.264, 12.333], [5.314, 8.679, 8.598], [4.929, 1.329, 6.245], [4.759, 2.173, 11.381], [8.746, 4.378, 10.614], [8.075, 10.486, 10.156], [9.841, 3.925, 7.118], [7.559, 4.544, 11.686], [2.32, 2.343, 14.7], [0.747, 7.567, 11.471], [1.359, 10.039, 5.638], [8.41, 9.022, 7.585], [3.289, 8.158, 5.818], [5.456, 6.79, 6.614], [9.789, 5.612, 10.447], [3.045, 9.826, 7.831], [9.927, 9.384, 7.156], [4.434, 6.574, 10.182], [8.284, 3.799, 7.58], [0.707, 1.086, 11.29], [1.008, 5.208, 12.468], [10.483, 0.13, 6.283], [8.366, 3.334, 15.649], [7.74, 1.018, 6.165], [6.879, 6.454, 7.309], [4.402, 2.863, 6.325], [0.426, 1.409, 7.153], [9.227, 1.021, 9.685], [3.821, 6.833, 6.597], [3.861, 0.31, 5.554], [7.472, 1.862, 12.344], [5.79, 3.598, 13.384], [8.003, 7.577, 6.98], [0.567, 2.962, 7.544], [3.082, 6.84, 8.075], [10.366, 2.04, 10.347], [7.867, 2.301, 7.152], [8.279, 9.181, 9.177], [9.19, 0.723, 5.412], [6.716, 6.516, 8.928], [3.444, 5.372, 5.971], [4.472, 10.071, 8.604], [1.948, 3.514, 6.97], [1.992, 3.901, 14.468], [4.12, 10.518, 10.118], [2.856, 9.693, 6.2], [7.062, 8.517, 13.712], [9.634, 3.158, 11.236], [3.35, 5.778, 9.275], [6.592, 0.617, 9.991], [7.31, 3.369, 12.83], [8.104, 3.951, 9.172], [0.556, 2.949, 9.162], [3.469, 4.04, 6.92], [8.191, 9.847, 11.656], [7.447, 10.14, 6.947], [7.935, 7.883, 18.636], [4.429, 3.031, 12.728], [5.602, 10.226, 12.284], [2.397, 4.99, 13.352], [2.818, 6.363, 13.994], [3.98, 4.497, 8.425], [5.157, 0.792, 7.778], [1.943, 5.59, 10.022], [9.828, 9.542, 14.437], [5.353, 0.726, 11.055], [7.414, 4.981, 6.884], [6.803, 9.09, 12.299], [6.359, 8.083, 11.073], [4.438, 1.969, 20.16], [9.266, 5.183, 20.751], [6.472, 9.32, 19.121], [2.71, 1.027, 19.07], [8.303, 10.294, 19.504], [8.158, 5.17, 18.541], [9.675, 2.522, 20.693], [4.61, 8.114, 18.732], [4.7, 2.882, 18.478], [2.726, 5.592, 19.933], [2.642, 9.524, 24.4], [7.663, 2.47, 18.429], [2.64, 2.84, 22.874], [6.261, 5.311, 17.513], [6.139, 8.089, 22.88], [7.849, 6.592, 20.21], [4.39, 6.685, 22.394], [4.298, 5.267, 17.305], [9.641, 9.52, 24.404], [7.889, 9.207, 22.587], [2.639, 1.464, 24.346], [0.524, 4.473, 18.913], [9.682, 3.932, 16.29], [4.392, 0.174, 23.971], [9.866, 8.914, 19.182], [8.662, 0.936, 17.798], [2.64, 6.714, 24.349], [0.89, 9.207, 22.584], [0.893, 6.686, 22.393], [2.113, 8.782, 15.008], [0.89, 3.957, 22.581], [6.14, 2.841, 22.874], [7.891, 0.173, 23.972], [2.638, 4.272, 24.401], [7.888, 6.687, 22.393], [9.668, 9.615, 17.251], [4.389, 1.436, 22.39], [7.89, 5.424, 23.973], [0.892, 1.435, 22.388], [9.64, 2.84, 22.874], [6.214, 6.932, 16.478], [6.141, 4.268, 24.403], [6.226, 2.865, 20.763], [4.39, 5.424, 23.975], [7.891, 1.436, 22.39], [8.071, 3.504, 20.044], [0.891, 5.423, 23.972], [9.641, 6.711, 24.347], [0.917, 1.516, 20.12], [4.39, 3.958, 22.586], [10.708, 7.076, 18.724], [9.64, 8.09, 22.878], [6.263, 7.985, 20.755], [4.393, 9.21, 22.583], [9.64, 1.46, 24.343], [10.527, 1.488, 18.257], [2.641, 8.09, 22.877], [3.05, 9.54, 19.33], [0.891, 0.174, 23.97], [9.547, 7.788, 20.81], [4.327, 6.713, 20.248], [5.994, 5.64, 19.665], [6.14, 9.518, 24.408], [2.393, 8.985, 17.614], [9.641, 4.27, 24.401], [4.974, 0.056, 19.718], [10.267, 5.598, 17.264], [8.417, 3.59, 14.009], [0.652, 5.909, 20.322], [6.141, 1.458, 24.341], [7.891, 3.958, 22.584], [6.137, 6.709, 24.349], [0.896, 9.982, 19.947], [9.586, 6.841, 15.82], [2.606, 3.901, 17.996], [7.934, 8.426, 15.91], [1.494, 9.509, 10.246], [6.935, 3.905, 16.161], [2.827, 8.128, 20.751], [3.475, 7.241, 16.322], [8.424, 1.666, 15.744], [6.82, 10.177, 17.28], [1.16, 10.42, 16.274], [2.567, 2.76, 20.724], [9.473, 0.995, 13.45], [1.089, 1.413, 14.291], [3.702, 2.056, 13.806], [1.623, 5.756, 16.657], [0.558, 7.545, 14.118], [2.7, 2.025, 16.229], [5.404, 1.715, 16.411]]}, "notes_on_the_results": {"known_limit": "Where our DFT code holds a lanthanide's 4f shell in the core, it uses pslibrary's PAW files with an added f projector. That projector was set by agreement with VASP, so a repeat in VASP isn't wholly independent. "}, "run_times": ["melt and quench of 2 cells with the learned potential PET-MAD, 64 runs (163 atoms): 4,009 to 5,451 s each on 4 vCPUs (AMD EPYC).", "r²SCAN relaxation in our DFT code, 128 runs (163 atoms): 138 to 1,197 s each on 16 vCPUs (AMD EPYC, Intel Xeon).", "HSE06 single point in our DFT code, 4 runs (163 atoms): 580 to 788 s each on 16 vCPUs (AMD EPYC)."]}